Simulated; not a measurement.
{"formula": "KEuAsO4", "space_group": "P2_1/m", "property": "effective masses", "method": {"name": "r²SCAN without spin–orbit coupling or phonons, as the bare bands' conductivity masses, averaged over each edge's carriers at 300 K", "program": "The DFT code and BoltzTraP2 26.3.1", "known_error": "Our tests don't cover masses that fail their checks, or that are from a gap under 0.1 eV."}, "notes": ["Carrier masses, by BoltzTraP2 on the DFT code's bands in r²SCAN without spin–orbit coupling, whose gap is 0.08 eV. They are averaged over the carriers in all of a band edge's valleys at 300 K, with one relaxation time. Below, k is in the reciprocal axes of the conventional cell. The figures in these notes are only a guide, and aren't given as values.", "Values are capped at 50 mₑ. A heavier mass is only rough, and the interpolation's noise can make it far too light.", "r²SCAN puts europium's filled 4f states too high, so the holes here may be theirs where a real crystal's aren't.", "The remaining notes are on the crystal's structure and ground state.", "r²SCAN can make the volume of a compound of divalent Eu 5% too small.", "r²SCAN puts europium's filled 4f states too high, so the real gap may be much wider than r²SCAN's.", "r²SCAN can choose the wrong magnetic order, or give one to a crystal that really has none."], "caution": "Some of these results are doubtful; see the notes after them.", "structure": {"cell": {"a": 6.002, "b": 5.831, "c": 7.261, "beta": 106.23}, "sites": [["K", "2e", 0.1958, 0.25, 0.4276], ["Eu", "2e", 0.2841, 0.25, 0.9488], ["As", "2e", 0.7402, 0.25, 0.8162], ["O", "2e", 0.9076, 0.25, 0.0481], ["O", "2e", 0.9184, 0.25, 0.6727], ["O", "4f", 0.4422, 0.5205, 0.2164]], "relaxed_in": "r²SCAN", "starting_structure": "a calculated one from the Open Quantum Materials Database"}, "values": {"electron_mass_mₑ": null, "hole_mass_mₑ": null}, "ground_state": {"method": "r²SCAN", "program": "dft", "energy_above_hull_meV_per_atom": 96, "magnetic_order": "ferromagnetic", "kind_of_order_is_decided_in_this_method": false}, "notes_on_the_results": {"notes": ["Electrons, whose edge lies at Γ: 0.55 mₑ at 10° from the normal to the ab plane and 0.53 across that direction, with a harmonic mean of 0.53. Their density-of-states mass, that of one band with both spins which would hold as many carriers as all their valleys do, is 0.34 mₑ. At the edge's own wavevector, the next band of its spin lies 2.10 eV higher. Among the states within 0.1 eV of the edge, that vertical distance falls to about 1.69 eV. The other spin's edge lies about 0.08 eV higher.", "Holes, whose edge lies at the zone-boundary point k = (0, 0, 0.5): 110 mₑ along b, 550 at 2° from a and 2400 at 2° from the normal to the ab plane, with a harmonic mean of 270. Their density-of-states mass, that of one band with both spins which would hold as many carriers as all their valleys do, is 38.0 mₑ. At the edge's own wavevector, the next band of its spin lies 0.04 eV lower. Among the states within 0.1 eV of the edge, that vertical distance falls to zero. The other spin's edge lies about 4.65 eV lower.", "With a gap under 0.1 eV the masses are unsure, since a slight error in the levels could close it, or change a light mass greatly.", "The remaining notes are on the crystal's structure and ground state.", "Another structure of this formula, one built by analogy with a form of KBaAsO₄, in space group Pnma, lies 66 meV per atom below the crystal.", "Going by its formulas, the lowest mixture of competing phases holds more trivalent Eu than the crystal does. r²SCAN binds that ion too weakly, and so puts the crystal too low against that mixture.", "The magnetic order is undecided, since the lowest states are too close to rank with confidence."]}, "run_times": {"this_property": ["r²SCAN single point with band energies, 5 runs (14 atoms, 384 k-points, spin-polarised): from 40 s (bands at 104 k-points) to 61 s (bands at 320 k-points) on 16 vCPUs, summing to 4.2 min.", "BoltzTraP2, band interpolation and Boltzmann transport (14 atoms, 16 bands, 279 irreducible k-points): 6 s on 4 vCPUs (AMD EPYC).", "Together these used 67 vCPU-minutes."]}}